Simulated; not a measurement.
{"formula": "MnCo4Ga5", "space_group": "P4/mmm", "property": "relaxed structure and formation energy", "method": {"name": "r²SCAN", "program": "dft", "known_error": "On magnetic metals in our tests, it missed measured formation enthalpies by 0.08 eV per atom and volumes by 2% on average. Its competing phases and elements may have used one too. Put on one zero, their energies agreed within 0.13 meV per atom in nine of ten, but about one magnetic run in fifty ended in another state."}, "notes": ["A learned potential took the relaxation's first steps, and DFT finished it. No distortion of lower symmetry was looked for, except any that an order of spins or orbitals brings, so the crystal may be unstable against one.", "The hull is built from a list of measured and predicted phases of these elements, in the same method. Most of those were relaxed by a learned potential and then loosely by DFT, which in a few left the potential's cell as it was.", "In our tests the cohesive energies of 22 transition metals missed by 0.4 eV per atom on average, and a compound carries its elements' errors in proportion.", "The states at the Fermi level are averaged over about 0.1 eV.", "A label such as Co1 counts that element's sites, in the structure's order.", "The formation energy is relative to antiferromagnetic δ-Mn (lower in r²SCAN than its usual form), ferromagnetic fcc Co (lower in r²SCAN than its usual form) and α-Ga.", "Our list of phases has no other structure of this formula, so none was compared.", "r²SCAN puts the magnetic metals Cr, Fe and Co too low in energy beside many of their compounds, so one that has been made can seem unstable, most of all where that element is among its competing phases. In our tests, the formation energies of CoSb, Co₂P, Zr₂Co, HfCo₂, FeGe, FeSi and Cr₃Si lay about 0.1 to 0.2 eV per atom above measured ones, but those of Pt's alloys with Cr or Fe (CrPt₃, FePt, FePt₃ and Fe₃Pt) lay about as far below.", "r²SCAN can give a metal moments that are too large, or that the real one lacks, and can choose the wrong order."], "structure": {"cell": {"a": 2.888, "c": 14.476}, "sites": [["Mn", "1a", 0, 0, 0], ["Co", "2g", 0, 0, 0.2092], ["Co", "2g", 0, 0, 0.4034], ["Ga", "1d", 0.5, 0.5, 0.5], ["Ga", "2h", 0.5, 0.5, 0.1142], ["Ga", "2h", 0.5, 0.5, 0.3069]], "relaxed_in": "r²SCAN", "before_relaxation": {"source": "a calculated one from the Alexandria database", "space_group": "P4/mmm", "cell": {"a": 2.832, "c": 15.287}, "sites": [["Mn", "1a", 0, 0, 0], ["Co", "2g", 0, 0, 0.21], ["Co", "2g", 0, 0, 0.4037], ["Ga", "1d", 0.5, 0.5, 0.5], ["Ga", "2h", 0.5, 0.5, 0.1111], ["Ga", "2h", 0.5, 0.5, 0.3059]]}}, "values": {"formation_energy_eV_per_atom": -0.182, "energy_above_hull_meV_per_atom": 33, "cohesive_energy_eV_per_atom": 3.81, "band_gap_eV": 0.0, "states_at_fermi_level_per_eV_per_atom": 0.36, "unenhanced_sommerfeld_coefficient_mJ_per_K2_per_mol_of_atoms": 0.84, "density_g_per_cm3": 8.79, "volume_Å3_per_atom": 12.07, "magnetic_order": "antiferromagnetic", "kind_of_order_is_decided_in_this_method": true, "net_moment_μB_per_formula_unit": 0.0, "dimensions_of_bonding": 3, "is_polar": false, "nearest_neighbours_Å": {"Co–Ga": 2.46, "Mn–Ga": 2.63}, "neighbours": {"Mn": "8 Ga at 2.63 Å and 4 Mn at 2.89 Å", "Co1": "8 Ga (4 at 2.46 and 4 at 2.48 Å) and 5 Co (1 at 2.81 and 4 at 2.89 Å)", "Co2": "8 Ga at 2.47 Å and 6 Co (1 at 2.80, 1 at 2.81 and 4 at 2.89 Å)", "Ga1": "8 Co at 2.47 Å and 6 Ga (2 at 2.80 and 4 at 2.89 Å)", "Ga2": "4 Co at 2.46 Å, 4 Mn at 2.63 Å and 5 Ga (1 at 2.79 and 4 at 2.89 Å)", "Ga3": "8 Co (4 at 2.47 and 4 at 2.48 Å) and 6 Ga (1 at 2.79, 1 at 2.80 and 4 at 2.89 Å)"}, "shortest_distances_of_other_pairs_Å": {"Mn–Co": 3.03}, "lowest_mixture_of_other_formulas": [{"formula": "CoGa2", "space_group": "P4/mmm", "share_of_atoms": 0.514, "formation_energy_eV_per_atom": -0.204, "structure_is_by_analogy": true}, {"formula": "MnCo3Ga2", "space_group": "P-3m1", "share_of_atoms": 0.429, "formation_energy_eV_per_atom": -0.219, "structure_is_by_analogy": true}, {"formula": "Mn2CoGa", "space_group": "Cmcm", "share_of_atoms": 0.057, "formation_energy_eV_per_atom": -0.277, "structure_is_from": "our own calculations"}], "energy_above_that_mixture_meV_per_atom": 33}, "run_times": {"relaxation_and_ground_state": ["r²SCAN single point, 7 runs (10 atoms, spin-polarised): from 10 s (64 k-points) to 21 s (512 k-points, light settings) on 4 vCPUs, summing to 2.0 min.", "r²SCAN single point, 18 runs (spin-polarised): from 8 s (10 atoms, 784 k-points) to 63 s (40 atoms, 216 k-points) on 16 vCPUs, summing to 5.4 min.", "r²SCAN relaxation, with its SCF unconverged (10 atoms, 507 k-points, spin-polarised): 65 s on 16 vCPUs (AMD EPYC).", "r²SCAN relaxation (10 atoms, 507 k-points, spin-polarised, 16 steps): 18 min on 16 vCPUs (AMD EPYC).", "r²SCAN single point, 6 runs (20 atoms, spin-polarised, light settings): from 21 s to 2.7 min (both of those: 200 k-points) on 16 vCPUs, summing to 10 min.", "r²SCAN relaxation (40 atoms, 96 k-points, spin-polarised, 8 steps): 2.1 min on 16 vCPUs (AMD EPYC).", "r²SCAN single point with band energies (20 atoms, 392 k-points, bands at 126 k-points, spin-polarised): 47 s on 16 vCPUs (AMD EPYC).", "Together these used 10 vCPU-hours."]}}